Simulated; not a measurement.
{"formula": "Y2Ti3Sn4", "space_group": "Pnma", "property": "Mössbauer parameters", "of": {"nucleus": "119Sn"}, "method": {"name": "r²SCAN", "program": "dft", "known_error": "In our tests its isomer shifts missed 27 measured ones by 0.12 mm/s on average, and its splittings were typically a quarter off, and too large for tin(II)."}, "notes": ["The parameters are for atoms at rest. Velocities are for the γ ray of 23.87 keV. The splitting has the sign of eQVzz, for the excited level's tabulated quadrupole moment Q of −132 mb (Stone, IAEA, INDC(NDS)-0833, 2021). A site's number counts its element's sites in the structure's order.", "The hyperfine field rests on the calculated magnetic order, leaves out its orbital and dipolar parts, and isn't given as a value. At Sb in Pd₂MnSb it was 15% too large (Phys. Rev. C 13, OSTI 7362589).", "The isomer shift is against CaSnO₃ or SnO₂, from the density at the nucleus by a straight line that is fitted to the measured shifts of 27 sites. How well it ranks similar crystals hasn't been tested.", "Spin–orbit coupling is left out, which can move the gradients at and beside Sn. In our tests it moved some heavy elements' by next to nothing, and Bi's in Bi₂Se₃ by over half.", "The gradients are those of the magnetic state, whose order, uneven filling of the orbitals or slight distortion can give a site a gradient or an asymmetry that the structure's symmetry forbids.", "The remaining notes are on the crystal's structure and ground state.", "r²SCAN can give a metal moments that are too large, or that the real one lacks, and can choose the wrong order."], "structure": {"cell": {"a": 7.48, "b": 14.291, "c": 7.618}, "sites": [["Y", "8d", 0.0131, 0.0931, 0.1745], ["Ti", "4c", 0.1684, 0.25, 0.5142], ["Ti", "8d", 0.1551, 0.6282, 0.3397], ["Sn", "4c", 0.0368, 0.25, 0.8713], ["Sn", "4c", 0.3164, 0.25, 0.1464], ["Sn", "8d", 0.1813, 0.0441, 0.547]], "relaxed_in": "r²SCAN", "starting_structure": "a guess, made by putting other elements into another crystal's structure, and relaxing or resizing it with learned potentials"}, "values": {"sites": {"Sn1": {"isomer_shift_mm_per_s": 1.75, "quadrupole_splitting_mm_per_s": -0.63, "Vzz_1e21_V_per_m2": 7.6, "asymmetry": 0.07, "Vzz_axis": "at 40° to its shortest bond (to Ti)", "contact_hyperfine_field_T": null}, "Sn2": {"isomer_shift_mm_per_s": 1.8, "quadrupole_splitting_mm_per_s": -1.13, "Vzz_1e21_V_per_m2": 13.6, "asymmetry": 0.16, "Vzz_axis": "towards a neighbouring Sn", "contact_hyperfine_field_T": null}, "Sn3": {"isomer_shift_mm_per_s": 1.79, "quadrupole_splitting_mm_per_s": -0.88, "Vzz_1e21_V_per_m2": 10.4, "asymmetry": 0.37, "Vzz_axis": "towards a neighbouring Sn", "contact_hyperfine_field_T": null}}, "mean_isomer_shift_mm_per_s": 1.78}, "ground_state": {"method": "r²SCAN", "program": "dft", "energy_above_hull_meV_per_atom": 0, "magnetic_order": "ferromagnetic"}, "notes_on_the_results": {"notes": ["At Sn1 the calculation gives a contact hyperfine field of −25.5 T, counted as positive along the crystal's net spin moment.", "At Sn2 the calculation gives a contact hyperfine field of −21.8 T, counted as positive along the crystal's net spin moment.", "At Sn3 the calculation gives a contact hyperfine field of −20.6 T, counted as positive along the crystal's net spin moment.", "By Löwdin's projections, Sn1's valence shell holds 1.38 s and 3.23 p electrons, of which the p orbital along the axis of Vzz holds 0.98 electrons, and the two across it 1.12 each on average; Sn2's valence shell holds 1.36 s and 3.19 p electrons, of which the p orbital along the axis of Vzz holds 0.92 electrons, and the two across it 1.13 each on average; Sn3's valence shell holds 1.37 s and 3.24 p electrons, of which the p orbital along the axis of Vzz holds 0.97 electrons, and the two across it 1.13 each on average. These counts move charge from anions to cations, so they compare only between sites with like neighbours, and to about 0.03 electron. In our tests such counts followed large changes of a gradient, but not always those of about 10%. In a few test crystals an s electron was worth about +3.6 mm/s of shift, and a p electron −0.4."]}, "run_times": {"this_property": ["r²SCAN single point with electric field gradients, 2 runs (36 atoms, spin-polarised): 2.5 min (64 k-points) and 4.5 min (144 k-points) on 16 vCPUs (Intel Xeon).", "r²SCAN single point (36 atoms, 120 k-points, spin-polarised): 4.5 min on 16 vCPUs (Intel Xeon).", "Together these used 3.0 vCPU-hours."]}}